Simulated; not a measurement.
{"property": "adsorption energy", "adsorbate": "Ta(NtBu)(NEt2)3", "adsorbate_name": "(tert-butylimido)tris(diethylamido)tantalum", "adsorbate_formula": "C16H39N4Ta", "surface": "bare Ir(111)", "series": ["Adsorption of compounds of Ta on bare Ir(111), changing the ligands", "Adsorption of Ta(NtBu)(NEt2)3 on the close-packed faces of bare metals, changing the metal"], "definition": "The energy of the slab with one adsorbate, less those of the relaxed clean slab and the free adsorbate, so that a negative one means binding. It has no zero-point, thermal or spin–orbit term.", "method": "Plane-wave PAW DFT, with a dipole correction and Gaussian smearing of 0.2 eV, extrapolated to none. r²SCAN+rVV10 relaxed the slabs at a cutoff of 570 eV with a shifted 2×2 mesh, and their energies are single points with a shifted 3×3 mesh. rev-vdW-DF2 and vdW-DF2 each relaxed the lowest structure and its references again, with no search of its own (so a looser form may be lower in it) and with the slab scaled to its own lattice, at 510 eV (570 for vdW-DF2). The free adsorbate is in a box, at Γ with 0.01 eV of smearing, relaxed from a conformer that the learned potential OrbMol chose. The DFT code's cutoffs are the middle of a smooth edge, and its single points have its search for lower electronic states. The slab's runs have no spin.", "slab": "The slab was cut from the bulk crystal, with 4 atomic layers. The lowest 2 are held at the bulk's places. Its pattern was then repeated in a wider cell. Its cell has 100 Ir, and one adsorbate on one side, which is 0.63 per nm².", "search": "The learned potential PET-MAD with D3 and another learned potential proposed poses from 240 starts and 48 further moves. DFT took a few steps in 10 trials, and went on to relax 2. The search was for the whole molecule, and didn't look for its reactions, whose products may lie much lower. Starts were put in contact, so a barrier may lie between the gas and a structure here.", "known_errors": "Against 16 measured energies of NH₃ and small organic molecules on Cu, Ag, Au and Pt, r²SCAN+rVV10 failed our check. It missed them by 0.22 eV on average (31% of their mean), always binding too strongly, and changes between like cases by 0.22 eV (42%). The other methods' errors in the energies were 11% in rev-vdW-DF2, 34% in vdW-DF2 and 55% in RPBE (4 cases). None of those adsorbates had Ta. Against the RPA on its own structures, on Cu, Ru, Mo and TiN, r²SCAN+rVV10 bound molecules more strongly by 0.42 eV on average (44%, in 38 cases), and atoms and radicals by 0.45 eV (12%, in 17). rev-vdW-DF2 did so by 21% and 13%. In 70 random cases, two searches that were at least as thorough as this one differed by over 0.05 eV in five (by up to 1.2 eV, or about 50%), and in a sixth only one of them found a minimum with the molecule whole. So a lower structure is missed in a few per cent or more. In 25 cases, 1.3 to 2 times the area moved the energy by 0.02 eV on average (1%), and 0.19 at most. On ten metallic faces two more held layers moved CO's and O's energies by 0.06 eV on average (2%), and by 0.13 at most. ", "adsorption_energy_eV": {"r²SCAN+rVV10": -3.29, "rev-vdW-DF2": -2.43}, "log10_of_the_desorption_rate_per_s": {"about": "Only an estimate, which takes the binding energy for the barrier. Its prefactor of 1e16 per second is assumed, and could be off by two or three powers of ten. Each 0.1 eV of error in the energy is about another, and r²SCAN+rVV10 mostly binds too strongly, so the true rate is probably higher, and may lie outside the range. A reaction may come first.", "150 °C": {"r²SCAN+rVV10": -23, "range_over_the_functionals": [-23, 8]}, "300 °C": {"r²SCAN+rVV10": -13, "range_over_the_functionals": [-13, 10]}}, "in_r²SCAN+rVV10": {"geometry": {"about": "A bond here is a distance within 0.4 Å of the sum of two covalent radii, or 0.3 Å with H.", "binding": "Its Ta is bonded to 1 Ir of the surface; 3 of its N are each bonded to 1 Ir of the surface.", "bonds_to_the_surface": {"adsorbate Ta (which had bonds to 4 N) to surface Ir": {"ang": [2.54], "bond_index_ICOBI": [0.87]}, "adsorbate N (which had bonds to 1 C and 1 Ta) to surface Ir": {"ang": [2.17], "bond_index_ICOBI": [0.45]}, "adsorbate N (which had bonds to 2 C and 1 Ta) to surface Ir": {"ang": [2.18, 2.18], "bond_index_ICOBI": [0.45, 0.45]}}, "height_of_its_lowest_N_over_the_outermost_Ir_ang": 2.33, "its_most_changed_bonds_free_and_adsorbed_ang": {"Ta–N": [[1.984, 2.31], [2.015, 2.308], [1.782, 1.924], [2.0, 2.027]], "C–N": [[1.434, 1.501], [1.459, 1.487], [1.457, 1.483], [1.458, 1.479]], "C–H": [[1.092, 1.11], [1.1, 1.085], [1.093, 1.107], [1.091, 1.105]]}, "largest_move_in_the_slab_but_for_H_ang": {"Ir": 0.28}, "shortest_distance_to_its_periodic_images_ang": 3.42}, "parts_of_the_energy_eV": {"straining_the_slab": 0.83, "straining_the_adsorbate": 5.52, "between_its_periodic_images_without_the_slab": -0.04, "joining_the_two_in_those_shapes": -9.6}, "rVV10's_term_within_the_whole_eV": -2.22, "bader_charges_e": {"net_on_the_adsorbate's_atoms": 0.29, "at_its_closest_bonds_before_and_after": {"adsorbate Ta (which had bonds to 4 N)": [2.5, 2.32], "adsorbate N (which had bonds to 1 C and 1 Ta)": [-1.32, -1.14], "adsorbate N (which had bonds to 2 C and 1 Ta)": [-1.24, -1.08], "surface Ir": [-0.07, -0.41]}}, "dipole_of_the_free_adsorbate_debye": 1.63, "work_function_clean_and_covered_eV": [5.62, 3.64], "d_band_centre_of_the_clean_site_from_the_fermi_level_eV": {"Ir": -2.31}, "other_relaxed_structures": [{"binding": "It is split into C12H29N3Ta (bonded to the surface's Ir) and C4H10N (bonded to the surface's Ir). Within the adsorbate 1 Ta–N bond opened.", "energy_from_the_same_zero_eV": -2.88}], "structure": {"about": "In Å, from the slab's nearest atom, with z along the outward normal.", "cell_ang": [[13.555, 0.0, 0.0], [-6.777, 11.739, 0.0], [0.0, 0.0, 31.0]], "adsorbate": ["Ta -1.04 4.71 2.41", "C -4.93 3.33 3.32", "C -4.20 4.68 3.29", "C -5.24 5.70 2.85", "C -3.89 5.01 4.76", "N -2.97 4.69 2.43", "H -5.06 2.92 2.31", "H -5.94 3.49 3.72", "H -4.43 2.60 3.95", "H -5.83 5.32 1.99", "H -4.84 6.68 2.55", "H -5.98 5.86 3.64", "H -3.42 5.98 4.89", "H -3.29 4.24 5.24", "H -4.84 5.03 5.30", "C -2.36 9.10 3.20", "C -2.17 7.60 3.19", "N -1.07 7.02 2.38", "C 0.18 7.74 2.69", "C 0.60 7.94 4.14", "H -1.47 9.68 3.47", "H -3.16 9.35 3.90", "H -2.70 9.48 2.21", "H -3.08 7.12 2.85", "H -2.00 7.28 4.22", "H 0.13 8.75 2.23", "H 1.01 7.23 2.17", "H -0.16 8.44 4.74", "H 1.49 8.57 4.13", "H 0.86 7.00 4.62", "C 2.66 4.93 3.24", "C 1.66 4.61 4.33", "N 0.26 4.72 3.96", "C -0.57 4.88 5.16", "C -0.34 3.86 6.28", "H 2.51 4.28 2.36", "H 3.68 4.75 3.59", "H 2.59 5.96 2.90", "H 1.85 5.27 5.18", "H 1.87 3.59 4.70", "H -0.43 5.88 5.59", "H -1.62 4.84 4.85", "H 0.60 4.05 6.79", "H -1.14 3.94 7.02", "H -0.33 2.84 5.91", "C -2.23 1.59 4.47", "C -2.16 1.62 2.95", "N -1.05 2.40 2.37", "C 0.23 1.87 2.89", "C 0.40 0.37 2.99", "H -3.11 1.02 4.77", "H -2.33 2.60 4.88", "H -1.37 1.12 4.93", "H -3.08 2.02 2.54", "H -2.10 0.59 2.58", "H 1.05 2.30 2.28", "H 0.38 2.30 3.89", "H 1.47 0.13 3.05", "H -0.11 -0.07 3.84", "H 0.01 -0.18 2.11"], "nearest_atoms_of_the_slab": ["Ir 0.00 0.00 0.00", "Ir -5.48 4.72 -0.01", "Ir -2.85 4.70 0.26", "Ir -1.37 7.09 0.21", "Ir -1.32 2.34 0.20", "Ir -2.73 9.43 0.01", "Ir 1.37 7.07 -0.01", "Ir 1.38 2.37 0.00", "Ir 0.00 9.44 0.00", "Ir 2.70 4.72 0.00", "Ir 0.02 4.72 0.11", "Ir -4.11 2.33 0.01", "Ir -4.09 7.09 0.00", "Ir -2.74 0.01 0.01", "Ir -6.81 7.09 -0.01", "Ir -6.80 2.36 0.01", "Ir -8.16 4.72 0.00", "Ir 1.34 -2.33 0.01", "Ir 2.72 0.02 0.00", "Ir -1.37 -2.33 0.01", "Ir 4.07 2.37 0.01", "Ir 4.07 7.08 0.01", "Ir -1.37 11.77 0.01", "Ir 2.71 9.42 0.01", "Ir -5.44 0.02 0.02"]}}, "as_the_other_functionals_relaxed_it": {"rev-vdW-DF2": {"lattice_longer_by_percent": 0.6, "bond_from_its_Ta_to_Ir_ang": 2.56}, "vdW-DF2": {"lattice_longer_by_percent": 4.0, "bond_from_its_Ta_to_Ir_ang": 2.65}}, "orbital_levels_from_the_vacuum_eV": {"about": "An empty level within 1.2 eV of the vacuum is left out.", "r²SCAN+rVV10": {"free_adsorbate": {"highest_filled": -4.75}}}, "runs_below": "They are those on the slab with its adsorbate, and any that ran out of memory. The references' had like inputs, and are left out with their warnings. The first steps were stopped after six on purpose, which the DFT code can call a failure.", "run_times": ["relaxations with a learned potential, and not DFT (160 atoms): 74 s on one shared H100.", "search for poses with the learned potential PET-MAD-S 1.6.0 and D3 (160 atoms): 2,580 s on 16 vCPUs (AMD EPYC).", "run in the DFT code that needed more memory, 9 runs: 37 to 740 s each on 8 vCPUs (AMD EPYC, Intel Xeon).", "r²SCAN+rVV10 first steps from several poses in the DFT code, 3 runs (160 atoms): 1,984 to 3,922 s each on 16 vCPUs (AMD EPYC, Intel Xeon).", "r²SCAN+rVV10 relaxation, 2 runs (160 atoms): 1,394 to 2,275 s each on 16 vCPUs (Intel Xeon).", "r²SCAN+rVV10 single point, 2 runs (160 atoms): 481 to 2,679 s each on 32 vCPUs (AMD EPYC, Intel Xeon).", "rev-vdW-DF2 relaxation (160 atoms): 672 s on 16 vCPUs (Intel Xeon).", "rev-vdW-DF2 single point (160 atoms): 189 s on 32 vCPUs (Intel Xeon).", "vdW-DF2 relaxation (160 atoms): 2,203 s on 16 vCPUs (Intel Xeon).", "vdW-DF2 single point (160 atoms): 130 s on 32 vCPUs (AMD EPYC)."]}